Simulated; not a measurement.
{"formula": "Rb2UOCl5", "space_group": "I4mm", "property": "band gap", "method": {"name": "HSE06, without phonons or spin–orbit coupling", "program": "dft", "known_error": "We have no test on such magnets, and in our tests on four magnetic dioxides of actinides HSE06 missed the measured gap by 0.3 eV on average."}, "notes": ["Spin–orbit coupling, which is left out, splits a partly filled f shell, and may change this gap markedly.", "Coordinates of k are in the reciprocal axes of the conventional cell.", "The remaining notes are on the crystal's structure and ground state.", "The ground state's moments on uranium are the spins alone, without the orbital moments that spin–orbit coupling brings. The real moments on uranium, and their order, may be quite different, or they may vanish.", "r²SCAN+U can choose the wrong magnetic order, or give one to a crystal that really has none."], "caution": "The crystal's structure or ground state is in some doubt; see the notes after the results.", "structure": {"cell": {"a": 7.468, "c": 9.77}, "sites": [["Rb", "4b", 0, 0.5, 0], ["U", "2a", 0, 0, 0.2391], ["O", "2a", 0, 0, 0.0538], ["Cl", "2a", 0, 0, 0.5018], ["Cl", "8c", 0.2503, 0.2503, 0.2515]], "relaxed_in": "r²SCAN+U (U = 1 eV on uranium)", "starting_structure": "a calculated one from the Alexandria database"}, "values": {"band_gap_eV": 3.69, "gap_type": "direct", "valence_top_at": "zone-boundary point k = (0.5, 0, 0.5)", "conduction_bottom_at": "zone-boundary point k = (0.5, 0, 0.5)", "least_direct_gap_eV": 3.69, "band_gap_with_spin_orbit_eV": null, "sizes_of_the_largest_moments_within_atomic_spheres_μB": {"U": 0.77}}, "ground_state": {"method": "r²SCAN+U", "program": "dft", "energy_above_hull_meV_per_atom": 34, "band_gap_eV": 2.24, "band_gap_with_spin_orbit_eV": 1.89, "magnetic_order": "ferromagnetic", "kind_of_order_is_decided_in_this_method": false}, "notes_on_the_results": {"notes": ["Both edges belong to the majority spin.", "The valence bands are as high at the zone-boundary point k = (0.5, 0.5, 0.5), to within 0.01 eV.", "HSE06 with spin–orbit coupling isn't set up here for magnets. The change that the coupling makes in r²SCAN+U would leave a gap of 3.33 eV, but what it does to this partly filled shell there needn't hold in HSE06.", "The remaining notes are on the crystal's structure and ground state.", "The magnetic order is undecided, since the lowest states are too close to rank with confidence. The spins lie 7.2 Å or more apart and hardly couple, so they would be paramagnetic at all but the lowest temperatures.", "The gap depends on the order: in r²SCAN+U and on the same k-points, another state, with opposed spins and no net moment, has a gap that is 0.06 eV wider."]}, "run_times": {"this_property": ["HSE06 single point with band energies, 2 runs (9 atoms, 3×3×3 k-mesh, bands at 4 k-points, spin-polarised): 66 to 86 s each on 16 vCPUs.", "PBEsol+U single point, 2 runs (9 atoms, 2×2×2 k-mesh, spin-polarised): 10 s each on 4 vCPUs (Intel Xeon).", "PBEsol+U search for the lowest filling of the orbitals (9 atoms, 2×2×2 k-mesh, spin-polarised, light settings): 28 s on 4 vCPUs (Intel Xeon).", "Together these used 44 vCPU-minutes."]}}